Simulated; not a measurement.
{"formula": "Y3InN", "space_group": "Pm-3m", "property": "relaxed structure and formation energy", "method": {"name": "r²SCAN", "program": "dft", "known_error": "On compounds other than oxides and halides in our tests, it missed measured formation enthalpies by 0.06 eV per atom and volumes by 1.6% on average. Its competing phases and elements may have used one too. Put on one zero, their energies agreed within 0.13 meV per atom in nine of ten, but about one magnetic run in fifty ended in another state."}, "notes": ["A learned potential took the relaxation's first steps, and DFT finished it. No distortion of lower symmetry was looked for, except any that an order of spins or orbitals brings, so the crystal may be unstable against one.", "The hull is built from a list of measured and predicted phases of these elements, in the same method. Most of those were relaxed by a learned potential and then loosely by DFT, which in a few left the potential's cell as it was.", "In our tests the cohesive energies of 22 transition metals missed by 0.4 eV per atom on average, and a compound carries its elements' errors in proportion.", "The states at the Fermi level are averaged over about 0.1 eV.", "The formation energy is relative to hcp Y (ferromagnetic in r²SCAN, unlike the real metal; the moments lower it by about 40 meV per atom), tetragonal In and N₂ molecules.", "Our list of phases has no other structure of this formula, so none was compared."], "structure": {"cell": {"a": 4.81}, "sites": [["Y", "3c", 0, 0.5, 0.5], ["In", "1a", 0, 0, 0], ["N", "1b", 0.5, 0.5, 0.5]], "relaxed_in": "r²SCAN", "before_relaxation": {"source": "a calculated one, made by putting other elements into a structure from the Materials Project or the Crystallography Open Database and relaxing it with the learned potential PET-OMat", "space_group": "Pm-3m", "cell": {"a": 4.818}, "sites": [["Y", "3c", 0, 0.5, 0.5], ["In", "1a", 0, 0, 0], ["N", "1b", 0.5, 0.5, 0.5]]}}, "values": {"formation_energy_eV_per_atom": -1.178, "energy_above_hull_meV_per_atom": 0, "cohesive_energy_eV_per_atom": 5.09, "band_gap_eV": 0.0, "states_at_fermi_level_per_eV_per_atom": 0.4, "unenhanced_sommerfeld_coefficient_mJ_per_K2_per_mol_of_atoms": 0.93, "density_g_per_cm3": 5.9, "volume_Å3_per_atom": 22.25, "magnetic_order": "none", "dimensions_of_bonding": 3, "is_polar": false, "nearest_neighbours_Å": {"Y–N": 2.4, "Y–In": 3.4}, "neighbours": {"Y": "2 N at 2.40 Å (180° apart), 8 Y at 3.40 Å and 4 In at 3.40 Å", "In": "12 Y at 3.40 Å [cuboctahedron]", "N": "6 Y at 2.40 Å [NY₆ octahedron]"}, "lowest_mixture_of_other_formulas": [{"formula": "Y2In", "space_group": "P6_3/mmc", "share_of_atoms": 0.6, "formation_energy_eV_per_atom": -0.495, "structure_is_from": "the Materials Project"}, {"formula": "YN", "space_group": "Fm-3m", "share_of_atoms": 0.4, "formation_energy_eV_per_atom": -1.959, "structure_is_from": "the Materials Project"}], "energy_above_that_mixture_meV_per_atom": -98}, "notes_on_the_results": {"notes": ["The relaxed crystal is itself among the listed phases, one built by analogy with a form of Dy₃InN.", "No lower state came from starting with parallel spins."]}, "run_times": {"relaxation_and_ground_state": ["The learned potential PET-MAD, first guess at the structure, which DFT may not use (5 atoms): 15 s on 4 vCPUs (AMD EPYC).", "r²SCAN single point, 5 runs (5 atoms): from 5 s (250 k-points, spin-polarised, light settings) to 9 s (5×5×5 k-mesh, spin-polarised) on 4 vCPUs, summing to 31 s.", "r²SCAN relaxation (5 atoms, 500 k-points, 4 steps): 5 s on 4 vCPUs (AMD EPYC).", "r²SCAN single point with band energies (5 atoms, 500 k-points, bands at 85 k-points): 5 s on 4 vCPUs (AMD EPYC).", "Together these used 3.7 vCPU-minutes."]}}